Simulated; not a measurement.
{"formula": "MgZnAl3", "space_group": "P2_1/m", "property": "relaxed structure and formation energy", "method": {"name": "r²SCAN", "program": "dft", "known_error": "On alloys and other crystals with few anions or none in our tests, it missed measured formation enthalpies by 0.05 eV per atom and volumes by 1.5% on average. Its competing phases and elements may have used any of our builds. Put on one zero, their energies agreed within 0.13 meV per atom in nine of ten, but about one magnetic run in fifty ended in another state."}, "notes": ["A learned potential took the relaxation's first steps, and DFT finished it. No distortion of lower symmetry was looked for, except any that an order of spins or orbitals brings, so the crystal may be unstable against one.", "The hull is built from a list of measured and predicted phases of these elements, in the same method. Most of those were relaxed by a learned potential and then loosely by DFT, which in a few left the potential's cell as it was.", "The states at the Fermi level are averaged over about 0.1 eV.", "A label such as Al1 counts that element's sites, in the structure's order.", "The formation energy is relative to hcp Mg, hcp Zn and fcc Al.", "Our list of phases has no other structure of this formula, so none was compared."], "values": {"formation_energy_eV_per_atom": 0.053, "energy_above_hull_meV_per_atom": 106, "cohesive_energy_eV_per_atom": 2.74, "band_gap_eV": 0.0, "states_at_fermi_level_per_eV_per_atom": 0.38, "unenhanced_sommerfeld_coefficient_mJ_per_K2_per_mol_of_atoms": 0.9, "density_g_per_cm3": 3.24, "volume_Å3_per_atom": 17.46, "magnetic_order": "none", "dimensions_of_bonding": 3, "is_polar": false, "nearest_neighbours_Å": {"Zn–Al": 2.56, "Mg–Zn": 2.76}, "neighbours": {"Mg": "4 Zn (1 at 2.76, 1 at 2.82 and 2 at 2.96 Å) and 9 Al at 3.02 to 3.36 Å", "Zn": "5 Al (1 at 2.56, 2 at 2.62 and 2 at 2.63 Å) and 4 Mg (1 at 2.76, 1 at 2.82 and 2 at 2.96 Å)", "Al1": "1 Zn at 2.56 Å, 8 Al at 2.73 to 3.19 Å and 3 Mg (1 at 3.12 and 2 at 3.16 Å)", "Al2": "2 Zn at 2.62 and 2.63 Å, 6 Al at 2.66 to 2.98 Å and 3 Mg (1 at 3.02, 1 at 3.07 and 1 at 3.36 Å)"}, "shortest_distances_of_other_pairs_Å": {"Zn–Zn": 3.13, "Mg–Mg": 3.58}, "lowest_mixture_of_other_formulas": [{"formula": "Al", "share_of_atoms": 0.4}, {"formula": "MgAl2", "space_group": "P6_3/mmc", "share_of_atoms": 0.3, "formation_energy_eV_per_atom": -0.012, "structure_is_from": "the Materials Project"}, {"formula": "MgZn2", "space_group": "P6_3/mmc", "share_of_atoms": 0.3, "formation_energy_eV_per_atom": -0.165, "structure_is_from": "the Materials Project"}], "energy_above_that_mixture_meV_per_atom": 106}, "structure": {"cell": {"a": 5.035, "b": 5.386, "c": 6.91, "beta": 111.27}, "sites": [["Mg", "2e", 0.0704, 0.25, 0.3547], ["Zn", "2e", 0.6708, 0.25, 0.5423], ["Al", "2e", 0.0664, 0.25, 0.9024], ["Al", "4f", 0.4966, 0.5027, 0.1943]], "relaxed_in": "r²SCAN", "before_relaxation": {"source": "a calculated one from the Alexandria database", "space_group": "P2_1/m", "cell": {"a": 5.03, "b": 5.431, "c": 7.071, "beta": 110.71}, "sites": [["Mg", "2e", 0.0691, 0.25, 0.3495], ["Zn", "2e", 0.6722, 0.25, 0.5419], ["Al", "2e", 0.0628, 0.25, 0.9074], ["Al", "4f", 0.4973, 0.5022, 0.1932]]}}, "notes_on_the_results": {"notes": ["No moments survive from a start with parallel spins."]}, "run_times": {"relaxation_and_ground_state": ["The learned potential PET-MAD, first guess at the structure, which DFT may not use (10 atoms): 12 s on 4 vCPUs (AMD EPYC).", "r²SCAN single point, 2 runs (10 atoms): 14 s (200 k-points, light settings) and 17 s (60 k-points, spin-polarised) on 4 vCPUs (Intel Xeon).", "r²SCAN single point, 2 runs (10 atoms): 11 s (200 k-points, spin-polarised, light settings) and 13 s (528 k-points) on 16 vCPUs (Intel Xeon).", "r²SCAN relaxation, 2 runs (10 atoms): 7 s (216 k-points, 7 steps) and 25 s (528 k-points, 6 steps) on 16 vCPUs (Intel Xeon).", "r²SCAN single point with band energies (10 atoms, 252 k-points, bands at 366 k-points): 16 s on 16 vCPUs (Intel Xeon).", "Together these used 22 vCPU-minutes."]}}